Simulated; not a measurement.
{"formula": "CoBiAs", "space_group": "P2_1/c", "property": "Bader charges", "method": {"name": "r²SCAN, with Bader's analysis of the density", "program": "our DFT code", "known_error": "In our tests on over 100 crystals, our DFT code's and VASP's mean charges of an element differed by 0.01 e in the median, and by about 0.3 e at most, in perchlorates, where our DFT code's match a calculation with all the electrons."}, "notes": ["A Bader charge is not an oxidation state: in a salt it's usually smaller, and in an alloy it also counts how the atoms share the space.", "Our own script averages the atoms' charges, and gives any maximum of the density on a bond between two like atoms of a non-metal or metalloid to those atoms.", "Electrons between the atoms, as in an electride, count as an atom's unless the density has a maximum there.", "The values leave out spin–orbit coupling.", "The remaining notes are on the crystal's structure and ground state.", "r²SCAN puts the magnetic metals Cr, Fe and Co too low in energy beside many of their compounds, so one that has been made can seem unstable, most of all where that element is among its competing phases."], "structure": {"cell": {"a": 6.342, "b": 6.241, "c": 6.354, "beta": 115.8}, "sites": [["Co", "4e", 0.2008, 0.0179, 0.2033], ["Bi", "4e", 0.3474, 0.6332, 0.1383], ["As", "4e", 0.144, 0.1462, 0.839]], "relaxed_in": "r²SCAN", "starting_structure": "a calculated one from the Alexandria database"}, "values": {"mean_charges_e": {"Co": -0.01, "Bi": 0.32, "As": -0.31}, "mean_basin_volumes_Å3": {"Co": 12.4, "Bi": 24.2, "As": 19.9}}, "ground_state": {"method": "r²SCAN", "program": "our DFT code", "energy_above_hull_meV_per_atom": 84, "magnetic_order": "none"}, "run_times": {"this_property": ["Our DFT code, r²SCAN single point with Bader charges (12 atoms, 384 k-points): 18 s on 16 vCPUs (AMD EPYC)."]}}